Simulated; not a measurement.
{"formula": "RbVCl3", "space_group": "P6_3/mmc", "property": "phonon spectrum", "method": {"name": "harmonic phonons by finite displacements in r²SCAN+U+rVV10", "program": "The DFT code for the forces and phonopy 4.13 for the interpolation, with our own scripts for the force constants and sums", "known_error": "In our tests of r²SCAN on magnetic insulators, mostly with a U, the highest optical frequency at Γ, without any longitudinal shift, was typically 1% from the measured one and at worst 35% (17 crystals), and the entropy, which lacks the spins' part, up to 22% too low (4)."}, "notes": ["The force constants are from frozen waves at 6 distinct wavevectors, on a superlattice that is at least 11 Å across.", "Its magnetic state has less symmetry than its space group, as has any distortion that comes with it, which can split modes, and where it makes two kinds of one named point, the softer is listed.", "The LO–TO splitting is from Born charges and ε∞ found by perturbation theory with PBEsol+U, on the crystal as relaxed in PBEsol+U, with a U of 2.4 eV on V, so the longitudinal modes and the highest frequency are less sure than the rest.", "The optical frequencies at Γ are without the shift of the longitudinal modes.", "The sums over the modes are given whether or not the crystal survives to each temperature, and leave out anharmonicity, thermal expansion and the spins' part.", "An instability between the calculated wavevectors could be missed, as could a weak one to a uniform strain.", "The Debye temperature is that of a Debye spectrum with the same mean frequency, and can lie far from the usual one, which rests on the sound waves.", "The dispersion's lines are in the reciprocal axes of the conventional cell, and run from Γ up to the wave that doubles the primitive cell. A point with * is interpolated, which is least sure for the lowest branches, and can make a real mode imaginary. At ζ = 0 the longitudinal modes have their shift for that direction. The moments make some equivalent directions unlike. Each line is only one of those, and its indices don't say which.", "The remaining notes are on the crystal's structure and ground state.", "In our tests on five chlorides and bromides, the gap in r²SCAN with a U was up to 1.5 eV too narrow.", "r²SCAN+U+rVV10 can choose the wrong magnetic order, or give one to a crystal that really has none."], "caution": "Some of these results are doubtful; see the notes after them.", "structure": {"cell": {"a": 6.988, "c": 5.953}, "sites": [["Rb", "2c", "1/3", "2/3", 0.25], ["V", "2a", 0, 0, 0], ["Cl", "6h", 0.8361, 0.6722, 0.25]], "relaxed_in": "r²SCAN+U+rVV10 (U = 1 eV on V)", "starting_structure": "a measured one from the Crystallography Open Database"}, "values": {"has_imaginary_modes": null, "highest_frequency_cm-1": 333, "optical_frequencies_at_gamma_cm-1": [46, 48, 48, 62, 62, 73, 73, 120, 135, 135, 137, 137, 158, 158, 168, 169, 184, 222, 225, 225, 251, 251, 258, 274, 310, 310, 321], "highest_longitudinal_frequency_at_gamma_cm-1": 328, "frequencies_at_zone_boundary_cm-1": {"M": [9, 41, 44, 45, 50, 63, 74, 76, 81, 83, 131, 132, 138, 140, 142, 148, 157, 168, 171, 176, 220, 223, 243, 251, 252, 257, 265, 309, 310, 333], "A": [45, 45, 45, 45, 52, 52, 75, 75, 76, 76, 93, 93, 126, 126, 163, 163, 163, 163, 195, 195, 195, 195, 252, 252, 286, 286, 286, 286, 311, 311], "L": [45, 45, 54, 54, 68, 68, 73, 73, 87, 87, 110, 110, 120, 120, 154, 154, 164, 164, 196, 196, 203, 203, 244, 244, 286, 286, 291, 291, 301, 301]}, "dispersion_cm-1": {"(ζ, 0, 0)": {"ζ = 0": [0, 0, 0, 46, 48, 48, 62, 62, 73, 97, 120, 135, 135, 137, 137, 159, 161, 168, 169, 184, 222, 225, 225, 251, 251, 258, 274, 310, 321, 328], "ζ = 1/4*": [6, 27, 44, 46, 49, 55, 63, 64, 76, 94, 124, 135, 138, 138, 139, 154, 160, 168, 170, 179, 221, 224, 234, 251, 251, 258, 269, 310, 316, 330], "ζ = 1/2": [9, 41, 44, 45, 50, 63, 74, 76, 81, 83, 131, 132, 138, 140, 142, 148, 157, 168, 171, 176, 220, 223, 243, 251, 252, 257, 265, 309, 310, 333]}, "(ζ, ζ, 0)": {"ζ = 0": [0, 0, 0, 46, 48, 48, 62, 62, 73, 97, 120, 135, 135, 137, 137, 159, 161, 168, 169, 184, 222, 225, 225, 251, 251, 258, 274, 310, 321, 328], "ζ = 1/3*": [8, 43, 43, 50, 61, 61, 77, 77, 79, 79, 132, 136, 136, 139, 139, 153, 153, 170, 170, 174, 220, 234, 234, 251, 251, 257, 263, 308, 322, 322], "ζ = 1/2": [9, 41, 44, 45, 50, 63, 74, 76, 81, 83, 131, 132, 138, 140, 142, 148, 157, 168, 171, 176, 220, 223, 243, 251, 252, 257, 265, 309, 310, 333]}, "(0, 0, ζ)": {"ζ = 0": [0, 0, 0, 46, 48, 62, 62, 68, 73, 73, 120, 135, 135, 137, 137, 158, 159, 168, 169, 184, 222, 225, 225, 251, 251, 274, 296, 310, 310, 321], "ζ = 1/4*": [17, 18, 46, 48, 59, 59, 65, 71, 71, 82, 102, 103, 113, 157, 157, 160, 160, 165, 177, 177, 213, 213, 234, 265, 265, 267, 301, 303, 304, 319], "ζ = 1/2": [45, 45, 45, 45, 52, 52, 75, 75, 76, 76, 93, 93, 126, 126, 163, 163, 163, 163, 195, 195, 195, 195, 252, 252, 286, 286, 286, 286, 311, 311]}}, "density_of_states": {"bin_width_cm-1": 20, "percent_of_modes": [1, 2, 13, 12, 6, 5, 5, 11, 8, 4, 4, 5, 5, 6, 4, 7, 1]}, "mean_frequency_cm-1": 158, "mean_frequency_by_element_cm-1": {"Rb": 58, "V": 215, "Cl": 173}, "debye_temperature_of_the_mean_frequency_K": 304, "widest_gap_cm-1": 0, "zero_point_energy_meV_per_atom": 29.5, "vibrational_free_energy_meV_per_atom": {"50 K": 28, "100 K": 23, "200 K": 0, "298 K": -34, "600 K": -180, "1000 K": -433}, "vibrational_entropy_J_per_K_mol_atoms": {"50 K": 6.0, "100 K": 14.8, "200 K": 28.3, "298 K": 37.4, "600 K": 54.2, "1000 K": 66.8}, "isochoric_heat_capacity_J_per_K_mol_atoms": {"50 K": 9.1, "100 K": 16.4, "200 K": 21.9, "298 K": 23.5, "600 K": 24.6, "1000 K": 24.8}, "isochoric_specific_heat_at_298_K_J_per_g_K": 0.483, "mean_on_site_force_constant_N_per_m": {"Rb": 19, "V": 165, "Cl": 74}, "rms_displacement_along_one_axis_at_298_K_Å": null, "rms_displacement_along_one_axis_at_0_K_Å": null, "rms_displacement_by_axis_at_298_K_Å": null}, "ground_state": {"method": "r²SCAN+U+rVV10", "program": "dft", "energy_above_hull_meV_per_atom": 0, "magnetic_order": "antiferromagnetic"}, "notes_on_the_results": {"notes": ["The mode of 9 cm⁻¹ at M is within the calculation's noise of zero, and so might be imaginary.", "The zone's boundary is listed only where a wave doubles the cell. The softest mode there has 66% of its kinetic energy on Cl and 31% on V, and moves the atoms mostly along c.", "The spectrum has no gap wider than 6 cm⁻¹.", "A mode at Γ or on the zone's boundary is too soft, beside the calculation's noise, to be sure of its frequency or that it's real, so the displacements are unsettled and may be far off, and the sums at 50 to 200 K are less sure than the rest.", "The forces are those of its calculated antiferromagnetic order at 0 K."]}, "run_times": {"this_property": ["r²SCAN+U+rVV10 single point, 48 runs (spin-polarised): from 12 s (20 atoms, 32 k-points) to 46 s (40 atoms, 16 k-points) on 16 vCPUs (AMD EPYC), summing to 21 min.", "PBEsol+U single point (20 atoms, 24 k-points, spin-polarised): 18 s on 4 vCPUs (AMD EPYC).", "PBEsol+U single point (20 atoms, 80 k-points, spin-polarised): 12 s on 16 vCPUs (AMD EPYC).", "PBEsol+U relaxation (20 atoms, 24 k-points, spin-polarised, 5 steps): 12 s on 16 vCPUs (AMD EPYC).", "PBEsol+U single point with band energies, 2 runs (20 atoms, 80 k-points, spin-polarised): 17 s (bands at 38 k-points) and 22 s (bands at 58 k-points) on 16 vCPUs (AMD EPYC).", "PBEsol+U DFPT permittivity and Born charges with their ground state (20 atoms, 16 k-points, 72-point k-mesh for the field's response in a reduced basis, spin-polarised): 3.4 min on 16 vCPUs (AMD EPYC).", "phonopy, phonon spectrum and thermal properties from given force constants (10 atoms): 2 s on 4 vCPUs (AMD EPYC).", "phonopy, phonon density of states from given force constants (10 atoms): 1 s on 4 vCPUs (AMD EPYC).", "phonopy, phonon dispersion from given force constants (10 atoms): 2 s on 4 vCPUs (AMD EPYC).", "Together these used 6.9 vCPU-hours."]}}